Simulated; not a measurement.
{"formula": "RbNpI2Br6", "space_group": "P-1", "property": "refractive index and optical absorption", "method": {"name": "r²SCAN+rVV10 by independent particles, moved to HSE06's gap, without excitons, local fields, phonons or spin–orbit coupling", "program": "dft", "known_error": "We have no test on magnets, and in our tests on 54 other crystals with direct gaps over 1.2 eV, it missed the refractive index measured below the gap by 3% on average."}, "notes": ["Spin–orbit coupling, which is left out, splits a partly filled f shell, and may change the gap and this spectrum markedly.", "The onsets share the error of HSE06's gap. We have no test on such magnets, and in our tests on four magnetic dioxides of actinides HSE06 missed the measured gap by 0.3 eV on average.", "The remaining notes are on the crystal's structure and ground state.", "A partly filled 5f shell has several states in r²SCAN, and a calculation can end in one that is up to 0.1 eV per atom above the lowest, with another gap and another ranking of the magnetic orders.", "The ground state's moments on neptunium are the spins alone, without the orbital moments that spin–orbit coupling brings. The real moments on neptunium, and their order, may be quite different, or they may vanish.", "r²SCAN puts the filled 5f levels of neptunium too high and the empty ones too low, so the real gap may be much wider than r²SCAN's, as it was by 1.5 to 2 eV in our tests of three dioxides.", "With spin–orbit coupling a gap in r²SCAN+rVV10 is usually too narrow, so it needn't be nearer the real one than the gap without.", "r²SCAN+rVV10 can choose the wrong magnetic order, or give one to a crystal that really has none."], "caution": "The crystal's structure or ground state is in some doubt; see the notes after the results.", "values": {"refractive_index_at_long_wavelengths": 2.29, "electronic_permittivity": 5.26, "refractive_index_at_589_nm": 2.51, "refractive_index_at_589_nm_by_polarisation": {"at 32° from c": 1.86, "at 54° from b": 2.26, "at 37° from a": 3.22}, "birefringence_at_long_wavelengths": 0.502, "birefringence_at_589_nm": 1.364, "abbe_number": null, "onset_of_direct_absorption_at_1_per_μm_eV": 1.15, "onset_above_band_gap_eV": 0.0, "onset_of_direct_absorption_at_10_per_μm_eV": 2.13, "direct_absorption_at_589_nm_per_μm": 9.2, "efficiency_of_an_ideal_solar_cell_0.5_μm_thick_by_direct_absorption_percent": 32.9}, "structure": {"cell": {"a": 6.821, "b": 7.465, "c": 8.751, "alpha": 68.83, "beta": 80.78, "gamma": 63.89}, "sites": [["Rb", "1a", 0, 0, 0], ["Np", "1f", 0.5, 0, 0.5], ["I", "2i", 0.1608, 0.5277, 0.8906], ["Br", "2i", 0.0765, 0.1639, 0.573], ["Br", "2i", 0.416, 0.9701, 0.2232], ["Br", "2i", 0.4455, 0.4038, 0.3351]], "relaxed_in": "r²SCAN+rVV10", "starting_structure": "a calculated one from the Alexandria database"}, "ground_state": {"method": "r²SCAN+rVV10", "program": "dft", "energy_above_hull_meV_per_atom": 77, "magnetic_order": "antiferromagnetic", "kind_of_order_is_decided_in_this_method": false}, "notes_on_the_results": {"notes": ["Every transition is moved up by 0.55 eV, which makes the least direct gap 1.15 eV, as in HSE06. That is also its band gap.", "The transition across r²SCAN+rVV10's least direct gap is forbidden or nearly so: its Kane energy 2|p|²/m is under 0.01 eV. The first transition at that point whose mean Kane energy is 1 eV or more lies 2.85 eV higher.", "The polarisations' onsets lie close together: their spread, from where one reaches 1 per μm to where all do, is 0.07 eV.", "Up to 8 eV, the mean ε₂, smoothed by 0.1 eV, has 5 peaks, of which the lowest in energy and the most prominent are 2.1 at 1.3 eV, 2.8 at 2.2 eV, 5.9 at 3.9 eV and 2.5 at 7.0 eV.", "Light of 589 nm lies above the direct gap, so the index there is the real part of a complex one, which we haven't tested and which can change fast with the wavelength. The mean index doesn't rise from 656 nm to 486, where it is 2.37 and 2.12, so it has no Abbe number.", "Sunlight (AM1.5G) offers 42.5 mA/cm² above the band gap of 1.15 eV, of which a film 500 nm thick on a mirror, with no reflection at its front, absorbs 41.8. With only the radiative loss of a perfect absorber with that gap, a film's efficiency would be 32.9%.", "In a magnet one shift for all transitions is crude, and those within an ion's own shell, which colour many such crystals, are missing. Local fields, which are strong in a molecule or a molecular ion, would lower the index most along its bonds, and can halve the birefringence. With Np, spin–orbit coupling could lower the edge by anything from almost nothing to about 1.2 eV, and no value from this spectrum is corrected for that. If p, d or f levels of Np and I form a band edge, spin–orbit coupling mixes them, which can brighten a weak or forbidden transition, though not one that parity forbids. r²SCAN+rVV10 misplaces the f levels of Np, so the transitions from or to them are unreliable.", "The remaining notes are on the crystal's structure and ground state.", "The crystal's relaxation moved far from the starting structure.", "The crystal's relaxation began in space group P1 with 10 atoms in the primitive cell, and ended within 0.03 Å of the higher symmetry of space group P-1.", "The magnetic order is undecided, since the lowest states are too close to rank with confidence.", "The gap depends on the order: in r²SCAN+rVV10 and on the same k-points, another state, with a net moment of 2.0 μB per formula unit, has a gap that is 0.10 eV narrower."]}, "run_times": {"this_property": ["HSE06 single point with band energies, 2 runs (20 atoms, 12 k-points, bands at 7 k-points, spin-polarised): 33 to 40 min each on 32 vCPUs (Intel Xeon).", "PBEsol+U single point, 2 runs (20 atoms, 4 k-points, spin-polarised): 32 to 58 s each on 4 vCPUs (Intel Xeon).", "PBEsol+U search for the lowest filling of the orbitals (20 atoms, 4 k-points, spin-polarised, light settings): 5.4 min on 4 vCPUs (Intel Xeon).", "HSE06 single point with band energies, with its SCF unconverged (20 atoms, 12 k-points, bands at 7 k-points, spin-polarised): 2.1 min on 32 vCPUs (Intel Xeon).", "r²SCAN+rVV10 single point with independent-particle optics, with its SCF unconverged (20 atoms, 60 k-points, 150 empty bands, spin-polarised): 11 min on 16 vCPUs (Intel Xeon).", "r²SCAN+rVV10 single point with independent-particle optics, 2 runs (20 atoms, 60 k-points, spin-polarised): 13 min (1 k-point for the optics, 59 empty bands) and 98 min (150 empty bands, k·p interpolation between the k-points) on 16 vCPUs (Intel Xeon).", "Together these used 73 vCPU-hours."]}}